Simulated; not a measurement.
{"formula": "MgCdSe2", "space_group": "P3m1", "property": "electric field gradients and quadrupole couplings", "method": {"name": "r²SCAN+rVV10", "program": "dft", "known_error": "In our tests on 74 crystals, 83 quadrupole couplings of various elements lay typically 10% from the measured ones, and within 25% four times in five, though small ones can be far off."}, "notes": ["The gradients are for atoms at rest. Vzz is the tensor's principal value of largest size. A coupling is the size of eQVzz/h, for the isotope's tabulated quadrupole moment Q (Stone, IAEA, INDC(NDS)-0833, 2021). A site's number counts its element's sites in the structure's order.", "The remaining notes are on the crystal's structure and ground state.", "The gap in r²SCAN+rVV10 is typically 20 to 30% too narrow, by our tests."], "values": {"sites": {"Mg": {"Vzz_1e21_V_per_m2": 0.151, "asymmetry": 0.0, "Vzz_axis": "along c (towards a neighbouring Se)", "isotope": "25Mg", "quadrupole_coupling_size_MHz": 0.729, "highest_NQR_line_MHz": 0.219}, "Cd": {"Vzz_1e21_V_per_m2": -0.185, "asymmetry": 0.0}, "Se1": {"Vzz_1e21_V_per_m2": -5.23, "asymmetry": 0.0}, "Se2": {"Vzz_1e21_V_per_m2": 6.26, "asymmetry": 0.0}}}, "structure": {"cell": {"a": 4.262, "c": 6.922}, "sites": [["Mg", "1a", 0, 0, 0], ["Cd", "1b", "1/3", "2/3", 0.4932], ["Se", "1a", 0, 0, 0.6285], ["Se", "1b", "1/3", "2/3", 0.1111]], "relaxed_in": "r²SCAN+rVV10", "starting_structure": "a calculated one from the Open Quantum Materials Database"}, "ground_state": {"method": "r²SCAN+rVV10", "program": "dft", "energy_above_hull_meV_per_atom": 13, "magnetic_order": "none"}, "run_times": {"this_property": ["r²SCAN+rVV10 single point with electric field gradients (4 atoms, 450 k-points): 11 s on 4 vCPUs (AMD EPYC)."]}}